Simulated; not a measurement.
{"formula": "BaAu6Bi2", "space_group": "Immm", "property": "plasma frequency and Fermi velocity", "method": {"name": "r²SCAN+rVV10", "program": "The DFT code and BoltzTraP2 26.3.1", "known_error": "In our tests on 28 metals, its plasma frequencies missed the measured ones by 13% in the median and were mostly too high, most of all in the magnets Fe and FeSn, at 1.7 and 2.6 times the measured."}, "notes": ["BoltzTraP2 interpolated the bands from 454 irreducible k-points. The sums over the Fermi surface are at 300 K, without spin–orbit coupling. The plasma frequency is Drude's, unscreened. All electrons are taken to have one mean free path λ, which isn't calculated. Correlations that make electrons heavier are left out."], "values": {"plasma_frequency_eV": 4.1, "rms_fermi_velocity_1e5_m_per_s": 6.57, "resistivity_times_mean_free_path_1e-16_ohm_m2": 20.7, "lowest_plasma_frequency_eV": 3.3, "highest_plasma_frequency_eV": 4.9, "resistivity_times_mean_free_path_along_best_axis_1e-16_ohm_m2": 15.9, "resistivity_times_mean_free_path_along_worst_axis_1e-16_ohm_m2": 29.6}, "structure": {"cell": {"a": 4.306, "b": 7.399, "c": 13.87}, "sites": [["Ba", "2a", 0, 0, 0], ["Au", "4h", 0, 0.1859, 0.5], ["Au", "8l", 0, 0.302, 0.3163], ["Bi", "4j", 0.5, 0, 0.3592]], "relaxed_in": "r²SCAN+rVV10", "starting_structure": "a calculated one from the Alexandria database"}, "ground_state": {"method": "r²SCAN+rVV10", "program": "dft", "energy_above_hull_meV_per_atom": 121, "magnetic_order": "none"}, "notes_on_the_results": {"notes": ["The plasma frequency is 4.90 eV along c, 3.95 along a and 3.30 along b, with a root mean square of 4.10. On their own k-mesh, these sums have 0.37 states per eV and atom at the Fermi level.", "The resistivity times λ is 15.9 × 10⁻¹⁶ Ω m² along c, 20.7 along a and 29.6 along b, with a harmonic mean of 20.7."]}, "run_times": {"this_property": ["r²SCAN+rVV10 single point with band energies, 5 runs (9 atoms, 243 k-points): from 7 s (bands at 77 k-points) to 34 s (bands at 320 k-points) on 16 vCPUs, summing to 97 s.", "BoltzTraP2, band interpolation and Boltzmann transport, 3 runs (9 atoms, 5 bands): from 7 s (171 irreducible k-points) to 8 s (77 irreducible k-points) on 4 vCPUs (AMD EPYC), summing to 22 s.", "Together these used 27 vCPU-minutes."]}}